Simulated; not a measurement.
{"formula": "CuTcBr6", "space_group": "C2/m", "property": "relaxed structure and formation energy", "method": {"name": "r²SCAN+rVV10", "program": "dft", "known_error": "On layered crystals in our tests, it missed measured formation enthalpies by 0.08 eV per atom and volumes by 1.9% on average. Its competing phases and elements may have used any of our builds. Put on one zero, their energies agreed within 0.13 meV per atom in nine of ten, but about one magnetic run in fifty ended in another state."}, "notes": ["A learned potential took the relaxation's first steps, and DFT finished it. No distortion of lower symmetry was looked for, except any that an order of spins or orbitals brings, so the crystal may be unstable against one.", "The hull is built from a list of measured and predicted phases of these elements, in the same method. Most of those were relaxed by a learned potential and then loosely by DFT, which in a few left the potential's cell as it was.", "In our tests the cohesive energies of 22 transition metals missed by 0.4 eV per atom on average, and a compound carries its elements' errors in proportion.", "The density takes Tc's mass number as 98.", "A label such as Br1 counts that element's sites, in the structure's order.", "The formation energy is relative to fcc Cu, hcp Tc and solid Br₂.", "Our list of phases has no other structure of this formula, so none was compared.", "r²SCAN binds monovalent Cu in halides too weakly against divalent Cu and the metal, by 0.3 to 0.5 eV for each Cu atom in our tests against measurement. So it makes the real CuCl, CuBr and CuI unstable, and halides with less Cu too stable.", "Technetium has no stable isotope, so this crystal is radioactive.", "Its gap is called direct or indirect in the zone of the magnetic cell, which is 4 times as large as the crystal's primitive cell and folds its bands.", "Without a U, the gap in r²SCAN+rVV10 of a compound with moments on an open d shell can be several times too narrow.", "r²SCAN+rVV10 can choose the wrong magnetic order, or give one to a crystal that really has none."], "values": {"formation_energy_eV_per_atom": -0.478, "energy_above_hull_meV_per_atom": 33, "cohesive_energy_eV_per_atom": 2.94, "band_gap_eV": 0.32, "gap_is_direct": false, "least_direct_gap_eV": 0.34, "density_g_per_cm3": 4.95, "volume_Å3_per_atom": 26.88, "magnetic_order": "antiferromagnetic", "kind_of_order_is_decided_in_this_method": true, "net_moment_μB_per_formula_unit": 0.0, "dimensions_of_bonding": 2, "is_polar": false, "nearest_neighbours_Å": {"Cu–Br": 2.44, "Tc–Br": 2.47}, "neighbours": {"Cu": "6 Br (4 at 2.44 and 2 at 3.03 Å) [CuBr₆ octahedron, uneven bonds]", "Tc": "6 Br (2 at 2.47 and 4 at 2.54 Å) [TcBr₆ octahedron, angles 86 to 94°]", "Br1": "1 Tc at 2.47 Å and 1 Cu at 3.03 Å (Tc–Br–Cu 180°)", "Br2": "1 Cu at 2.44 Å and 1 Tc at 2.54 Å (Cu–Br–Tc 92°)"}, "shortest_distances_of_other_pairs_Å": {"Cu–Tc": 3.58}, "lowest_mixture_of_other_formulas": [{"formula": "TcBr4", "space_group": "Pbca", "share_of_atoms": 0.625, "formation_energy_eV_per_atom": -0.566, "structure_is_from": "the Materials Project"}, {"formula": "CuBr2", "space_group": "C2/m", "share_of_atoms": 0.375, "formation_energy_eV_per_atom": -0.422, "structure_is_from": "the Materials Project"}], "energy_above_that_mixture_meV_per_atom": 33}, "structure": {"cell": {"a": 6.558, "b": 10.916, "c": 6.569, "beta": 113.85}, "sites": [["Cu", "2a", 0, 0, 0], ["Tc", "2d", 0, 0.5, 0.5], ["Br", "4i", 0.2759, 0, 0.7251], ["Br", "8j", 0.2392, 0.1581, 0.2419]], "relaxed_in": "r²SCAN+rVV10", "before_relaxation": {"source": "a calculated one from the Alexandria database", "space_group": "C2/m", "cell": {"a": 6.907, "b": 12.205, "c": 6.923, "beta": 117.18}, "sites": [["Cu", "2a", 0, 0, 0], ["Tc", "2d", 0, 0.5, 0.5], ["Br", "4i", 0.2904, 0, 0.7103], ["Br", "8j", 0.2412, 0.1434, 0.2423]]}}, "notes_on_the_results": {"notes": ["Through its 6 Br, Cu shares edges with 2 Tc, and corners with 2 Tc. Through its 6 Br, Tc shares edges with 2 Cu, and corners with 2 Cu.", "The strongest bonds, judged by their lengths, form layers, and the shortest contact between those is Br–Br at 3.74 Å."]}, "run_times": {"relaxation_and_ground_state": ["The learned potential PET-MAD, first guess at the structure, which DFT may not use (8 atoms): 14 s on 4 vCPUs (Intel Xeon).", "r²SCAN+rVV10 single point, 2 runs (8 atoms): 13 s (135 k-points, light settings) and 16 s (42 k-points, spin-polarised) on 4 vCPUs (Intel Xeon).", "r²SCAN+rVV10 single point, 25 runs (spin-polarised, light settings): from 5 s (8 atoms, 135 k-points) to 40 s (32 atoms, 40 k-points) on 16 vCPUs, summing to 6.9 min.", "r²SCAN+rVV10 relaxation, 6 runs (spin-polarised): from 31 s (8 atoms, 180 k-points, 8 steps) to 3.0 min (32 atoms, 128 k-points, 4 steps) on 16 vCPUs (Intel Xeon), summing to 8.3 min.", "r²SCAN+rVV10 single point with band energies, 3 runs (32 atoms, 128 k-points, spin-polarised): from 1.7 min (bands at 32 k-points) to 3.6 min (bands at 27 k-points) on 16 vCPUs (Intel Xeon), summing to 8.5 min.", "Together these used 6.4 vCPU-hours."]}}